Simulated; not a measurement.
{"formula": "Zr4Rh12P", "space_group": "Im-3m", "property": "optical response and colour of a metal", "method": {"name": "r²SCAN", "program": "dft", "known_error": "In our tests on 21 metals, its reflectance near 633 nm missed the measured one by 4 percentage points in the median, but by 19 to 28 in copper, TiN and AuAl₂, and in an earlier test by 38 in VN."}, "notes": ["The spectrum is that of independent particles, without local fields or spin–orbit coupling. The free electrons' damping isn't calculated, but taken as 0.1 eV. The transitions between bands are smeared by 0.1 eV, and their lifetimes, which would smooth peaks and dips, are left out.", "A reflectance is a flat surface's at normal incidence, and the colour is that of its mirror reflection in daylight. They and ε are means over polarisations. The film is free-standing and has that mean ε, and the sunlight is AM1.5G. The sphere is far smaller than the wavelength, and a value for a range is a mean over photon energy. The dip is the lowest clear local minimum from 390 to 750 nm, and its place is only rough.", "The lowest plasmon is taken as the first energy at which ε₁ rises through zero with an ε₂ under 2, or under 5 if that zero is sharp. The strongest peak of energy loss can lie far higher. Over 8 eV ε₁ often grazes zero, so the plasmon can be many eV wide, and another zero could have counted. Its energy hasn't been tested against measurement."], "structure": {"cell": {"a": 8.028}, "sites": [["Zr", "8c", 0.25, 0.25, 0.25], ["Rh", "12d", 0.25, 0, 0.5], ["Rh", "12e", 0.2725, 0, 0], ["P", "2a", 0, 0, 0]], "relaxed_in": "r²SCAN", "starting_structure": "a guess, made by putting other elements into another crystal's structure, and relaxing or resizing it with learned potentials"}, "values": {"unscreened_plasma_energy_of_free_electrons_eV": 4.05, "lowest_plasmon_eV": 10.18, "interband_onset_eV": null, "reflectance_percent": {"450 nm": 57, "550 nm": 57, "633 nm": 54, "650 nm": 53}, "permittivity_at_633_nm": {"ε1": 16, "ε2": 27}, "dip_in_reflectance": {"wavelength_nm": 730, "reflectance_percent": 48}, "interband_ε2": {"0.5 eV": 66, "0.75 eV": 42, "1 eV": 36, "1.25 eV": 21, "1.5 eV": 22, "2 eV": 28, "3 eV": 28, "5 eV": 9.3}, "colour_CIELAB": {"L*": 80, "a*": -1, "b*": -2, "C*": 2}, "sunlight_absorbed_by_an_opaque_piece_percent": 42, "daylight_through_a_10_nm_film_percent": 14, "absorption_of_a_small_sphere_in_water_um2_per_um3": {"400 to 700 nm": 8.0, "700 to 1350 nm": 5.1}, "mean_interband_ε2_from_800_to_2500_nm": 34}, "ground_state": {"method": "r²SCAN", "program": "dft", "energy_above_hull_meV_per_atom": 0, "magnetic_order": "none"}, "notes_on_the_results": {"notes": ["The mean ε₁ first rises through zero at 1.29 eV, but with an ε₂ of 21 that is too damped to count as a plasmon. The lowest zero that is sharp, or has little loss, is the plasmon at 10.18 eV.", "Up to 8 eV, the mean ε₂ of the transitions between bands has a local peak of 31 at 2.4 eV. It is already over 1 at 0.3 eV, the lowest energy that is looked at, so no onset is given. A clear window, in which it stays under 1 just above the plasmon, is looked for only where the plasmon lies under 5 eV.", "Between 0.5 and 5 eV, a small sphere of it in water absorbs with its most prominent peak at 1.28 eV, where its cross-section for each volume is 6.4 μm² per μm³ and ε is −0.37 + 21i. By 5 eV that cross-section has risen further, to 54. The sphere's plasmon needs ε₁ near −3.5 and a small ε₂."]}, "run_times": {"this_property": ["r²SCAN single point with independent-particle optics (17 atoms, 7×7×7 k-mesh, 290 bands, k·p interpolation between the k-points): 2.5 min on 4 vCPUs (Intel Xeon)."]}}